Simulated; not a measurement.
{"formula": "C12H8Br2N2O2", "space_group": "P2_1/c", "property": "Bader charges", "method": {"name": "r²SCAN+rVV10, with Bader's analysis of the density", "program": "our DFT code", "known_error": "In our tests on over 100 crystals, our DFT code's and VASP's mean charges of an element differed by 0.01 e in the median, and by about 0.3 e at most, in perchlorates, where our DFT code's match a calculation with all the electrons."}, "notes": ["Sites are numbered by element in the order of the structure's list, and are given only where an element's atoms differ by 0.05 e or more.", "A Bader charge is not an oxidation state: in a salt it's usually smaller, and in an alloy it also counts how the atoms share the space.", "Our own script averages the atoms' charges, and gives any maximum of the density on a bond between two like atoms of a non-metal or metalloid to those atoms.", "The remaining notes are on the crystal's structure and ground state.", "In a crystal of molecules, the gap in r²SCAN+rVV10 was typically 35 to 45% narrower than by G₀W₀ in our tests."], "caution": "The crystal's structure or ground state is in some doubt; see the notes after the results.", "values": {"mean_charges_e": {"C": 0.05, "H": 0.1, "O": -0.55, "N": -0.03, "Br": -0.09}, "charges_of_unlike_sites_e": {"C1": 0.03, "C2": 0.28, "C3": 0.02, "C4": 0.01, "C5": -0.12, "C6": 0.03}, "mean_basin_volumes_Å3": {"C": 10.5, "H": 6.2, "O": 15.8, "N": 7.6, "Br": 35.1}}, "structure": {"cell": {"a": 12.947, "b": 3.746, "c": 12.484, "beta": 103.96}, "sites": [["C", "4e", 0.1298, 0.1037, 0.3668], ["C", "4e", 0.1348, 0.0099, 0.4753], ["C", "4e", 0.2192, 0.0515, 0.3259], ["C", "4e", 0.2264, 0.6278, 0.0445], ["C", "4e", 0.3094, 0.6008, 0.8937], ["C", "4e", 0.315, 0.6891, 1.0029], ["H", "4e", 0.0585, 0.2194, 0.315], ["H", "4e", 0.2168, 0.1288, 0.2419], ["H", "4e", 0.2274, 0.6913, 0.1293], ["H", "4e", 0.3864, 0.6945, 0.5544], ["O", "4e", 0.0583, 0.2351, 0.1093], ["N", "4e", 0.0459, 0.075, 0.5233], ["Br", "4e", 0.4274, 0.7026, 0.8332]], "relaxed_in": "r²SCAN+rVV10", "starting_structure": "a measured one from the Crystallography Open Database"}, "ground_state": {"method": "r²SCAN+rVV10", "program": "our DFT code", "energy_above_hull_meV_per_atom": 491, "magnetic_order": "none"}, "notes_on_the_results": {"notes": ["The remaining notes are on the crystal's structure and ground state.", "Another structure of this formula, a measured one (COD 2208827) in space group P2_1/c too, made of separate C₆H₄ONBr molecules, lies 124 meV per atom below the crystal."]}, "run_times": {"this_property": ["Our DFT code, r²SCAN+rVV10 single point with Bader charges (52 atoms, 60 k-points): 11 s on 16 vCPUs (AMD EPYC)."]}}